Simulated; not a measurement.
{"formula": "Ba3SnO5", "space_group": "I4/mcm", "property": "point defect", "of": {"defect": "Sn vacancy"}, "method": {"name": "r²SCAN supercell at one k-point, searched from several starting structures in PBEsol, corrected for its size, and set against HSE06's band edges", "program": "VASP 6.6.1, with our DFT code for the band edges and the permittivity, and pydefect 0.10.1 for the correction"}, "notes": ["Charges from +2 to −4 were calculated, in a supercell of 72 atoms whose images lie 10.3 Å apart. There, at one mean-value k-point, away from Γ, VASP relaxed 32 defect structures with PBEsol, and then, with r²SCAN, the best at each charge that the defect held. A relaxation stops, often at its first step in the second functional, once it is predicted to gain under 4 meV more in the first or 8 meV in the second, and that gain is counted. One that runs out of steps may have up to 50 meV left. The size correction (after Kumagai and Oba) uses a static permittivity taken as 28 to over 200 by axis. In our DFT code's perturbation theory with r²SCAN a polar vibration is imaginary, at 100i cm⁻¹, so the crystal has no static permittivity of its own, and that vibration is taken as real and very soft.", "Only the nearest neighbours are listed, so longer bonds may be left out.", "The remaining notes are on the crystal's structure and ground state.", "The gap of an oxide of Zn, Cd, In or tetravalent Sn in r²SCAN is often half the real one."], "caution": "Some of these results are doubtful; see the notes after them.", "structure": {"cell": {"a": 7.317, "c": 12.409}, "sites": [["Ba", "4a", 0, 0, 0.25], ["Ba", "8h", 0.1812, 0.6812, 0], ["Sn", "4b", 0, 0.5, 0.25], ["O", "4c", 0, 0, 0], ["O", "16l", 0.1474, 0.6474, 0.3481]], "relaxed_in": "r²SCAN", "starting_structure": "a calculated one from the Alexandria database"}, "values": {"stable_charges": null, "transition_levels": null, "formation_energy_with_fermi_level_at_valence_band_top_eV": null, "formation_energy_with_fermi_level_in_mid_gap_eV": null}, "ground_state": {"method": "r²SCAN", "program": "our DFT code", "energy_above_hull_meV_per_atom": 111, "magnetic_order": "none"}, "notes_on_the_results": {"notes": ["By its imaginary polar vibration the perfect crystal would distort at 0 K, and these numbers are for the undistorted form.", "The band edges are HSE06's, by our DFT code, 2.9 eV apart. Aligned by the mean electrostatic potential, HSE06's valence-band top lies 0.73 eV below r²SCAN's, and its conduction-band bottom 0.33 eV above r²SCAN's, whose gap is 1.85 eV with the supercell's settings. These values leave out spin–orbit coupling, which hardly changes the ground state's gap. Unless it is said below, a deep level stays put while those edges move, so its depth changes by that edge's shift.", "The defect's levels aren't settled, since at a charge of 0 and −1 the whole cell rearranged. Started from the same rearrangement, the perfect supercell falls by 0.98 eV in PBEsol, so at the search's rough settings the crystal itself isn't stable.", "The study goes on without counting those runs of the defect, so none of the numbers below is settled. Started from the distortion around one of the defect's states, the perfect supercell falls by 0.60 eV in PBEsol, and each state's energy may hold a gain of that kind. As the Fermi level rises through the gap, the defect's charge goes from +2 to +1, then 0, then −2, then −4. (+2/+1) lies 0.23 eV above the valence-band top and 2.67 eV below the conduction-band bottom. (+1/0) lies 0.50 eV above the valence-band top and 2.40 eV below the conduction-band bottom. (0/−2) lies 0.76 eV above the valence-band top and 2.14 eV below the conduction-band bottom. It takes more than one electron at once (negative U), and there the charge −1 lies 0.21 eV higher. (−2/−4) lies 0.87 eV above the valence-band top and 2.03 eV below the conduction-band bottom. It takes more than one electron at once (negative U), and there the charge −3 lies 0.20 eV higher. But one of the defect's orbitals is on the border between those that move with their band edge and those that don't, which leaves its deepest level unsettled.", "At a charge of −4, its 4 nearest O (at first 1.95 Å away) move about 0.2 Å outwards. At a charge of −2, its 4 nearest O (at first 1.95 Å away) move by up to 0.2 Å outwards and 0.4 Å inwards, and two O have formed a bond of 1.52 Å. At a charge of 0, one O atom nearby moves 2.6 Å, into the empty site, and then has 2 O at 1.49 Å. At a charge of +1, with one unpaired electron and 70% of the atoms' spin on two O, one O atom nearby moves 1.4 Å, and then has 1 O at 1.44 Å, while 2 other O atoms move 1.0 to 1.3 Å, and 4 atoms have between them formed 2 O–O bonds of 1.43 Å. At a charge of +2, one O atom nearby moves 1.6 Å, into the empty site, and then has 2 O at 1.44 to 1.49 Å, while 2 other O atoms move 1.1 to 1.5 Å towards the site, and 4 atoms have between them formed 3 O–O bonds of 1.43 to 1.49 Å.", "Formation energy, not settled: −0.44 eV with the Fermi level in mid-gap (1.36 eV at the valence-band top and −6.24 eV at the conduction-band bottom), under the conditions of growth that favour the defect most, with a chemical potential, counted from the element at 0 K, of −5.04 eV for Sn, in equilibrium with O₂ gas at 1000 K and 1 bar, solid BaO from the Materials Project and solid Ba₂SnO₄ from the Materials Project. Under the conditions that favour it least, it costs 4.97 eV more. Where the energy is below zero, the defect would form until it had moved the Fermi level. These energies put the crystal 111 meV per atom above its competing phases of other formulas, so it is taken as level with them, which narrows the chemical potentials' range or fixes them.", "At a charge of −2 the defect can capture an electron from the conduction-band bottom, which frees 1.83 eV. Its luminescence isn't settled, since with the atoms held the charge of −3 didn't stay on the defect, so these numbers are only for information. The atoms then move, by 11.0 amu^½ Å in mass-weighted distance, and give 2.16 eV to phonons, which is more than that, so it gives off no light. Of that relaxation, 0.12 eV is the correction for the cell's size, mostly for the ions' polarisation beyond it. The motion and its forces are only those within the cell. By the forces that set off that motion, the phonons' mean energy is 11 meV, and so the Huang–Rhys factor is 190. The two states' parabolas cross 0.01 eV up, which is the classical barrier to capture without light. Any error in HSE06's gap passes into these energies. This capture is at the level (−2/−3), 1.07 eV above the valence-band top and 1.83 eV below the conduction-band bottom. That isn't among the levels above, since the state at a charge of −3 misses being stable by 0.20 eV where it comes nearest. In that state, with one unpaired electron and 86% of the atoms' spin on eight O, its 4 nearest O (at first 1.95 Å away) move about 0.2 Å outwards.", "At a charge of +2, 0 and −1 at least one starting structure didn't settle, or rearranged the whole cell, and is left out. At a charge of −2 or above, the vacancy's holes can bond the anions around it in many ways. So further starting structures brought those anions together, or moved one towards the empty site. The most promising new structures, if any, were also relaxed in r²SCAN, and count where it finds them clearly lower. A still lower one isn't ruled out. That near the valence-band top, and at so high a charge, (+2/+1) may not lie in the gap at all, given the error of the correction for the cell's size. Not every starting structure settled in the search for a distortion that traps a hole at a charge of −4, so a lower state at a charge of −3 may have been missed. (+1/0) lies inside r²SCAN's own valence band, and is in the gap only if it really stays put while that edge moves to HSE06's.", "These further numbers aren't settled. States at a charge of 0 and −1 aren't counted, since the whole cell rearranged. If they are counted, then by r²SCAN's own states, at +2, +1, 0, −1, −2, −3 and −4, (+2/0) lies 0.21 eV above the valence-band top, (0/−4) lies 0.89 eV above the valence-band top and the uncounted state at a charge of −1 misses being stable by 0.12 eV. A rearranged cell's energy may include the 0.98 eV that the perfect supercell gains too. At a charge of −3 the search for a trapped hole found one that is bound by 0.90 eV, but without the hole that structure relaxes in PBEsol to 0.13 eV below the counted one at −4. The distortion that traps the hole costs 0.81 eV, so that its light would peak at 1.19 eV."], "on_the_method": {"known_error": "This sort of defect wasn't checked systematically, but donors' levels deeper than 0.1 eV were 0.4 eV from measured ones on average, and anion vacancies' 0.6 eV; formation energies were 0.5 eV off for Schottky and Frenkel pairs, nearly all in halides, and a like calculation of neutral oxygen vacancies was 0.8 eV off."}}, "run_times": {"this_property": ["Our DFT code, r²SCAN single point (18 atoms, 32 k-points): 8 s on 4 vCPUs (AMD EPYC 9R45).", "Our DFT code, HSE06 single point (18 atoms, 32 k-points): 45 s on 16 vCPUs (AMD EPYC).", "Our DFT code, r²SCAN single point with band energies (18 atoms, 75 k-points, bands at 4 k-points): 7 s on 4 vCPUs (AMD EPYC 9R45).", "Our DFT code, r²SCAN DFPT Γ-point phonons, permittivity and Born charges with their ground state (18 atoms, 75 k-points, further k-points of its own for the field's response): 3.1 min on 4 vCPUs (Intel Xeon 6975P-C).", "pydefect, finite-size charge corrections, 37 runs: 2 to 11 s each on 4 vCPUs, summing to 2.0 min.", "Its runs, timed or not, include those on the perfect crystal, and any on an element, but not those behind its hull of competing phases."]}}